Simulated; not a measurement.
{"formula": "BaSr3O4", "space_group": "Pm-3m", "property": "lattice thermal conductivity", "of": {"temperature_K": 300}, "method": {"name": "the phonons' Boltzmann equation with three-phonon, four-phonon and isotope scattering, and wave-like tunnelling between branches, on forces from r²SCAN", "program": "The DFT code, phono3py 4.13 and FourPhonon 1.3, with our own scripts for the force constants", "known_error": "In our test of r²SCAN near 300 K on 7 crystals with such strongly damped phonons, it was typically a factor of 1.4 from the measured value, and mostly too low."}, "notes": ["Ba and Sr are ordered here on sites with like surroundings, over which a real sample may mix them at random. The conductivity is the ordered model's. Scattering by disorder is left out, so the disordered alloy's may be several times lower, above all where it mixes unlike masses.", "The conductivity is a mean over directions, for the perfect lattice as it is at 0 K, whether or not that survives to this temperature.", "The force constants were fitted to the forces in 62 randomly displaced supercells, with Born charges found by perturbation theory with r²SCAN.", "The strongest bonds set the cubic forces' share, which says little of a loosely held atom.", "The carriers' medians are weighted by the heat that each mode carries, and that of the free path needn't be the product of the other two. These medians follow whichever modes still carry the heat, so more scattering can raise them.", "Branches are counted from the lowest at each wavevector.", "The phonons' mesh has 1,331 wavevectors, and a listed mode's share of the heat is that of all its equivalent wavevectors together. The modes nearest Γ also stand for the longer waves that the mesh misses, so their shares, and those of the lowest frequencies, depend on the mesh. The four-phonon rates are sampled at random, so the lifetime and share of a mode that is scattered mostly that way can be far off.", "Tunnelling between branches is in the conductivity, and is left out of the shares of the heat and of the medians.", "An element's sites are numbered in the order in which the structure lists them.", "Wavevectors q are in the reciprocal axes of the conventional cell.", "The remaining notes are on the crystal's structure and ground state.", "The gap in r²SCAN is typically 20 to 30% too narrow, by our tests."], "caution": "Some of these results are doubtful; see the notes after them.", "values": {"conductivity_W_per_m_K": 4.0, "isotopically_pure_conductivity_W_per_m_K": 4.0, "conductivity_in_100_nm_grains_W_per_m_K": 2.6, "frequency_below_which_heat_is_carried_in_100_nm_grains_cm-1": {"50%": 86, "90%": 300}, "percent_of_heat_by_the_lowest_three_branches_in_100_nm_grains": 54, "lattice_thermal_diffusivity_mm2_per_s": 1.9, "isochoric_heat_capacity_MJ_per_m3_K": 2.07, "heat_carriers": {"median_free_path_nm": 23, "median_speed_km_per_s": 2.9, "median_lifetime_ps": 8.7, "percent_of_heat_capacity_that_carries_half_the_heat": 0.58}, "frequency_below_which_heat_is_carried_cm-1": {"50%": 50, "90%": 182}, "percent_of_heat_by_frequency_cm-1": {"0 to 50": 49, "50 to 100": 23, "100 to 150": 10, "150 to 200": 10, "200 to 250": 1, "250 to 300": 1, "300 to 350": 5, "over 350": 1}, "percent_of_heat_by_branch": {"1": 34, "2": 23, "3": 13, "4": 1, "5": 2, "6": 2, "7 to 24": 24}, "modes_that_carry_the_most_heat": [{"branch": 2, "at": "q = (1/11, 0, 0)", "equivalent_wavevectors": 6, "frequency_cm-1": 17, "speed_km_per_s": 2.9, "lifetime_ps": 200, "percent_of_heat": 10.6}, {"branch": 1, "at": "q = (1/11, 0, 0)", "equivalent_wavevectors": 6, "frequency_cm-1": 17, "speed_km_per_s": 2.9, "lifetime_ps": 200, "percent_of_heat": 10.6}, {"branch": 1, "at": "q = (1/11, 1/11, 0)", "equivalent_wavevectors": 12, "frequency_cm-1": 24, "speed_km_per_s": 2.9, "lifetime_ps": 97, "percent_of_heat": 8.8}, {"branch": 1, "at": "q = (2/11, 1/11, 0)", "equivalent_wavevectors": 24, "frequency_cm-1": 37, "speed_km_per_s": 2.7, "lifetime_ps": 34, "percent_of_heat": 4.2}, {"branch": 3, "at": "q = (1/11, 1/11, 0)", "equivalent_wavevectors": 12, "frequency_cm-1": 43, "speed_km_per_s": 5.2, "lifetime_ps": 12, "percent_of_heat": 3.5}, {"branch": 3, "at": "q = (1/11, 0, 0)", "equivalent_wavevectors": 6, "frequency_cm-1": 32, "speed_km_per_s": 5.4, "lifetime_ps": 12, "percent_of_heat": 2.1}, {"branch": 3, "at": "q = (1/11, 1/11, 1/11)", "equivalent_wavevectors": 8, "frequency_cm-1": 53, "speed_km_per_s": 5.2, "lifetime_ps": 12, "percent_of_heat": 2.1}, {"branch": 1, "at": "q = (3/11, 1/11, 0)", "equivalent_wavevectors": 24, "frequency_cm-1": 50, "speed_km_per_s": 2.4, "lifetime_ps": 18, "percent_of_heat": 1.6}], "heat_capacity_weighted_anharmonic_linewidth_percent_of_frequency": 5.7, "cubic_forces_at_classical_thermal_displacements_percent_of_harmonic": 16, "four_phonon_percent_of_heat_carrying_phonons_scattering": 16, "tunnelling_percent_of_conductivity": 8}, "structure": {"cell": {"a": 5.272}, "sites": [["Ba", "1a", 0, 0, 0], ["Sr", "3c", 0, 0.5, 0.5], ["O", "1b", 0.5, 0.5, 0.5], ["O", "3d", 0.5, 0, 0]], "relaxed_in": "r²SCAN", "starting_structure": "a calculated one from the Materials Project"}, "ground_state": {"method": "r²SCAN", "program": "dft", "energy_above_hull_meV_per_atom": 43, "magnetic_order": "none"}, "notes_on_the_results": {"notes": ["The conductivity would be 20% higher without four-phonon scattering, and 1% lower in the relaxation-time approximation.", "Our own correction for the longest sound waves, which phono3py's mesh samples poorly, gives 14% of the conductivity.", "The grains' walls are taken to scatter every phonon. The conductivity in grains includes 0.31 W/(m K) of tunnelling, which was calculated again with the walls' scattering added to the modes' widths.", "Tunnelling isn't calculated again for the mean values without four-phonon scattering and with one isotope of each element, but is held at 0.30 W/(m K).", "By the fitted force constants, the lowest optical mode at Γ is 85 cm⁻¹, with 43% of its kinetic energy on Ba, 33% on Sr and 24% on O (18% on O2); and the lowest mode of the waves that double the cell, at X, is 70 cm⁻¹, moving the atoms mostly across the wavevector, with 66% of its kinetic energy on Ba and 29% on Sr. A mode can be low because its atoms are heavy, so these shares needn't show which atom is held most loosely.", "At 300 K its phonons are strongly damped. Heat then also shifts their frequencies, which is left out, and can change the value by a third or more.", "A separate calculation of its harmonic spectrum, by frozen waves, found no imaginary mode at its own wavevectors.", "The remaining notes are on the crystal's structure and ground state.", "Another structure of this formula, one from Alexandria in space group Cmmm, lies 17 meV per atom below the crystal."]}, "run_times": {"this_property": ["Drawing of randomly displaced supercells: 1 s on 4 vCPUs (Intel Xeon).", "r²SCAN single point, 65 runs: from 6 s (24 atoms, 2×2×2 k-mesh) to 46 s (32 atoms, 2×2×2 k-mesh) on 4 vCPUs, summing to 16 min.", "r²SCAN single point (40 atoms, 12 k-points): 13 s on 16 vCPUs (AMD EPYC).", "r²SCAN DFPT permittivity and Born charges with their ground state (8 atoms, 5×5×5 k-mesh, further k-points of its own for the field's response): 15 s on 4 vCPUs (Intel Xeon Platinum 8259CL).", "phono3py and FourPhonon, phonon Boltzmann transport with three-phonon scattering and randomly sampled four-phonon processes, after a fit of force constants to given forces (8 atoms, 1,331 three-phonon q-points): 90 s on 16 vCPUs (Intel Xeon).", "Together these used 94 vCPU-minutes."]}}